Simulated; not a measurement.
{"formula": "CaMg4Si3", "space_group": "P4/mmm", "property": "surface energy and work function", "of": {"face": "(1 0 2)", "termination": "Mg, with Si at 0.44 Å beneath it as cut"}, "method": {"name": "r²SCAN on a slab", "program": "dft", "known_error": "In our r²SCAN tests, work functions were 0.2 eV too low on average and up to 0.7 (37 faces of 16 crystals), and five elements' mean surface energies within 21% of measurement; compounds' are untested."}, "notes": ["The surface stress is rough: in our test on one face of a metal, it went from 0.8 to 1.9 N/m with the mesh and the thickness.", "The slab is bare and stoichiometric. A learned potential (PET-OMat) chose its cut and starting positions, from which r²SCAN relaxed it. A reconstruction may have been missed, and no other thickness was tried."], "values": {"surface_energy_J_per_m2": 0.77, "work_function_eV": 3.75, "tensile_surface_stress_averaged_over_directions_N_per_m": 1.2, "outer_atoms_move_out_from_slab_middle_A": {"Mg": -0.2}}, "structure": {"cell": {"a": 4.436, "c": 8.668}, "sites": [["Ca", "1a", 0, 0, 0], ["Mg", "4i", 0, 0.5, 0.316], ["Si", "1b", 0, 0, 0.5], ["Si", "2h", 0.5, 0.5, 0.1374]], "relaxed_in": "r²SCAN", "starting_structure": "a calculated one from the Alexandria database", "slab": {"atoms": 32, "thickness_A": 12.4, "surface_cell": {"a": 4.44, "b": 12.4, "gamma": 90.0}}}, "ground_state": {"method": "r²SCAN", "program": "dft", "energy_above_hull_meV_per_atom": 23, "magnetic_order": "none"}, "notes_on_the_results": {"notes": ["The cut breaks 10.9 Ca–Mg (3.52 Å), 9.1 Mg–Mg (3.14 to 3.19 Å), 7.3 Ca–Si (3.35 Å), 7.3 Mg–Si (2.70 to 2.73 Å) and 1.8 Si–Si (2.38 Å) bonds per nm², for the two new faces together."]}, "run_times": {"this_property": ["The learned potential PET-OMat, first guess at the structure, which DFT may not use (8 atoms): 10 s on 4 vCPUs (AMD EPYC).", "The learned potential PET-OMat, screening and relaxations of candidate slabs, 3 runs (at most 112 atoms): from 28 s (1 face) to 4.3 min (12 faces) on 16 vCPUs, summing to 5.7 min.", "r²SCAN relaxation in a fixed cell, 3 runs (cell with vacuum): from 41 s (32 atoms, 45 k-points, 5 steps) to 62 s (32 atoms, 27 k-points, 4 steps) on 16 vCPUs (Intel Xeon), summing to 2.4 min.", "r²SCAN single point, 4 runs: from 32 s (16 atoms, 728 k-points) to 71 s (24 atoms, 91 k-points, cell with vacuum) on 16 vCPUs (Intel Xeon), summing to 3.7 min.", "r²SCAN single point, 2 runs (8 atoms, 1,365 k-points): 28 to 43 s each on 4 vCPUs (Intel Xeon).", "Together these used 3.2 vCPU-hours.", "These runs were for 3 cuts of its faces together."]}}